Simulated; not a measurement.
{"series": "on hydroxylated wurtzite ZnO(10-10), with 3.0 terminal OH, 3.0 bridging OH and 3.0 H₂O per nm²: MCl₃ binds at O–H and loses Cl as HCl", "what_changes": "the central atom M", "about": "These values are gathered from the members' own records, and the series may have further members that aren't given here. A pair of members is compared in the methods that have both. The methods disagree on it if two put it in opposite orders, each by more than any stated margin, and it's otherwise too close to tell if one is within that margin. Signs are counted likewise. A percentage is null where the mean size is within the margin. Agreement between methods doesn't show that they're right.", "quantities": [{"quantity": "the largest rise on the whole way from the reactants to the products, any desorption included, in eV", "methods_and_checks": ["Plane-wave PAW DFT on slabs in the DFT code, with no zero-point terms. A learned potential proposed the structures, r²SCAN+rVV10 converged them, and any other method is a single point on those. This sort of step missed our check against measurements. Against 4 measured apparent activation energies, of silanes with silica's OH and of water with Al–CH₃, with zero-point terms added, r²SCAN+rVV10 was off by 0.27 eV on average (31% of their mean size), and too low in 2. On the same structures the error was 0.26 eV (30%) in HSE06-D3(BJ), 0.28 eV (33%) in rev-vdW-DF2, 0.48 eV (56%) in RPBE. Of 5 differences over 0.3 eV between those cases, r²SCAN+rVV10 had the right sign in 3, and was off by 0.45 eV (55%) on average. One reference was measured in supercritical CO₂, and one is our slope through two measured rates. No barrier of a metal precursor, or on a nitride, was checked. As a rough test of energies, one molecule's ligand exchanges in r²SCAN+rVV10 released this share of a whole cycle's measured heat, which includes the film's condensation: 72% for Al₂O₃. RPBE has no dispersion term, so can put a state that dispersion binds, as it does a large adsorbed molecule, far too high. The methods' agreement is therefore also counted without it."], "members": [{"member": "Al (monomer)", "note": "Its own record lists a doubt. Its barrier is out of a deeper well, in which a bond has already changed.", "r²SCAN+rVV10": 1.14, "HSE06-D3(BJ)": 1.16, "rev-vdW-DF2": 0.94, "RPBE": 0.71, "ωB97M-V": 1.07}, {"member": "B", "note": "Its own record lists a doubt. Its largest rise ends at a product far above its lowest.", "r²SCAN+rVV10": 1.15, "HSE06-D3(BJ)": 1.17, "rev-vdW-DF2": 0.96, "RPBE": 0.45, "ωB97M-V": 1.13}], "agreement": {"margin": 0.03, "all methods but RPBE": {"on_each_member's_sign": {"agree": 2, "disagree": 0}, "on_each_pair's_order": {"agree": 0, "disagree": 0, "too_close_to_tell": 1}}, "all methods": {"on_each_member's_sign": {"agree": 2, "disagree": 0}, "on_each_pair's_order": {"agree": 0, "disagree": 1}}, "HSE06-D3(BJ) against r²SCAN+rVV10": {"on_each_member's_sign": {"agree": 2, "disagree": 0}, "on_each_pair's_order": {"agree": 0, "disagree": 0, "too_close_to_tell": 1}, "mean_difference": 0.02, "mean_absolute_difference_as_percent_of_the_mean_size": 1.7, "mean_absolute_difference_in_changes_between_members_as_percent_of_their_mean_size": null}, "rev-vdW-DF2 against r²SCAN+rVV10": {"on_each_member's_sign": {"agree": 2, "disagree": 0}, "on_each_pair's_order": {"agree": 0, "disagree": 0, "too_close_to_tell": 1}, "mean_difference": -0.195, "mean_absolute_difference_as_percent_of_the_mean_size": 17.0, "mean_absolute_difference_in_changes_between_members_as_percent_of_their_mean_size": null}, "ωB97M-V against r²SCAN+rVV10": {"on_each_member's_sign": {"agree": 2, "disagree": 0}, "on_each_pair's_order": {"agree": 0, "disagree": 0, "too_close_to_tell": 1}, "mean_difference": -0.045, "mean_absolute_difference_as_percent_of_the_mean_size": 3.9, "mean_absolute_difference_in_changes_between_members_as_percent_of_their_mean_size": null}, "RPBE against r²SCAN+rVV10": {"on_each_member's_sign": {"agree": 2, "disagree": 0}, "on_each_pair's_order": {"agree": 0, "disagree": 0, "too_close_to_tell": 1}, "mean_difference": -0.565, "mean_absolute_difference_as_percent_of_the_mean_size": 49.3, "mean_absolute_difference_in_changes_between_members_as_percent_of_their_mean_size": null}}}, {"quantity": "the adsorption energy, in eV", "methods_and_checks": ["Plane-wave PAW DFT on slabs in the DFT code, with no zero-point terms. A learned potential proposed the structures, r²SCAN+rVV10 converged them, and any other method is a single point on those. This sort of step missed our check against measurements. Against 4 measured apparent activation energies, of silanes with silica's OH and of water with Al–CH₃, with zero-point terms added, r²SCAN+rVV10 was off by 0.27 eV on average (31% of their mean size), and too low in 2. On the same structures the error was 0.26 eV (30%) in HSE06-D3(BJ), 0.28 eV (33%) in rev-vdW-DF2, 0.48 eV (56%) in RPBE. Of 5 differences over 0.3 eV between those cases, r²SCAN+rVV10 had the right sign in 3, and was off by 0.45 eV (55%) on average. One reference was measured in supercritical CO₂, and one is our slope through two measured rates. No barrier of a metal precursor, or on a nitride, was checked. As a rough test of energies, one molecule's ligand exchanges in r²SCAN+rVV10 released this share of a whole cycle's measured heat, which includes the film's condensation: 72% for Al₂O₃. RPBE has no dispersion term, so can put a state that dispersion binds, as it does a large adsorbed molecule, far too high. The methods' agreement is therefore also counted without it."], "members": [{"member": "Al (monomer)", "note": "Its own record lists a doubt. In its adsorbed state a bond of the surface's own has already changed. Its barrier is out of a deeper well, in which a bond has already changed.", "r²SCAN+rVV10": -2.71, "HSE06-D3(BJ)": -2.74, "rev-vdW-DF2": -2.23, "RPBE": -0.85, "ωB97M-V": -2.73}, {"member": "B", "note": "Its own record lists a doubt. In its adsorbed state a bond of the surface's own has already changed. Its largest rise ends at a product far above its lowest.", "r²SCAN+rVV10": -1.92, "HSE06-D3(BJ)": -1.98, "rev-vdW-DF2": -1.63, "RPBE": -0.6, "ωB97M-V": -1.96}], "agreement": {"margin": 0.03, "all methods but RPBE": {"on_each_member's_sign": {"agree": 2, "disagree": 0}, "on_each_pair's_order": {"agree": 1, "disagree": 0}}, "all methods": {"on_each_member's_sign": {"agree": 2, "disagree": 0}, "on_each_pair's_order": {"agree": 1, "disagree": 0}}, "HSE06-D3(BJ) against r²SCAN+rVV10": {"on_each_member's_sign": {"agree": 2, "disagree": 0}, "on_each_pair's_order": {"agree": 1, "disagree": 0}, "mean_difference": -0.045, "mean_absolute_difference_as_percent_of_the_mean_size": 1.9, "mean_absolute_difference_in_changes_between_members_as_percent_of_their_mean_size": 3.8}, "rev-vdW-DF2 against r²SCAN+rVV10": {"on_each_member's_sign": {"agree": 2, "disagree": 0}, "on_each_pair's_order": {"agree": 1, "disagree": 0}, "mean_difference": 0.385, "mean_absolute_difference_as_percent_of_the_mean_size": 16.6, "mean_absolute_difference_in_changes_between_members_as_percent_of_their_mean_size": 24.1}, "ωB97M-V against r²SCAN+rVV10": {"on_each_member's_sign": {"agree": 2, "disagree": 0}, "on_each_pair's_order": {"agree": 1, "disagree": 0}, "mean_difference": -0.03, "mean_absolute_difference_as_percent_of_the_mean_size": 1.3, "mean_absolute_difference_in_changes_between_members_as_percent_of_their_mean_size": 2.5}, "RPBE against r²SCAN+rVV10": {"on_each_member's_sign": {"agree": 2, "disagree": 0}, "on_each_pair's_order": {"agree": 1, "disagree": 0}, "mean_difference": 1.59, "mean_absolute_difference_as_percent_of_the_mean_size": 68.7, "mean_absolute_difference_in_changes_between_members_as_percent_of_their_mean_size": 68.4}}}, {"quantity": "the reaction energy, in eV", "methods_and_checks": ["Plane-wave PAW DFT on slabs in the DFT code, with no zero-point terms. A learned potential proposed the structures, r²SCAN+rVV10 converged them, and any other method is a single point on those. This sort of step missed our check against measurements. Against 4 measured apparent activation energies, of silanes with silica's OH and of water with Al–CH₃, with zero-point terms added, r²SCAN+rVV10 was off by 0.27 eV on average (31% of their mean size), and too low in 2. On the same structures the error was 0.26 eV (30%) in HSE06-D3(BJ), 0.28 eV (33%) in rev-vdW-DF2, 0.48 eV (56%) in RPBE. Of 5 differences over 0.3 eV between those cases, r²SCAN+rVV10 had the right sign in 3, and was off by 0.45 eV (55%) on average. One reference was measured in supercritical CO₂, and one is our slope through two measured rates. No barrier of a metal precursor, or on a nitride, was checked. As a rough test of energies, one molecule's ligand exchanges in r²SCAN+rVV10 released this share of a whole cycle's measured heat, which includes the film's condensation: 72% for Al₂O₃. RPBE has no dispersion term, so can put a state that dispersion binds, as it does a large adsorbed molecule, far too high. The methods' agreement is therefore also counted without it."], "members": [{"member": "Al (monomer)", "note": "Its own record lists a doubt. In RPBE another of its products lies lower. Its barrier is out of a deeper well, in which a bond has already changed.", "r²SCAN+rVV10": -1.93, "HSE06-D3(BJ)": -1.95, "rev-vdW-DF2": -1.61, "RPBE": -0.67, "ωB97M-V": -1.99}, {"member": "B", "note": "Its own record lists a doubt. In RPBE another of its products lies lower. Its largest rise ends at a product far above its lowest.", "r²SCAN+rVV10": -1.49, "HSE06-D3(BJ)": -1.5, "rev-vdW-DF2": -1.22, "RPBE": -0.23, "ωB97M-V": -1.64}], "agreement": {"margin": 0.03, "all methods but RPBE": {"on_each_member's_sign": {"agree": 2, "disagree": 0}, "on_each_pair's_order": {"agree": 1, "disagree": 0}}, "all methods": {"on_each_member's_sign": {"agree": 2, "disagree": 0}, "on_each_pair's_order": {"agree": 1, "disagree": 0}}, "HSE06-D3(BJ) against r²SCAN+rVV10": {"on_each_member's_sign": {"agree": 2, "disagree": 0}, "on_each_pair's_order": {"agree": 1, "disagree": 0}, "mean_difference": -0.015, "mean_absolute_difference_as_percent_of_the_mean_size": 0.9, "mean_absolute_difference_in_changes_between_members_as_percent_of_their_mean_size": 2.3}, "rev-vdW-DF2 against r²SCAN+rVV10": {"on_each_member's_sign": {"agree": 2, "disagree": 0}, "on_each_pair's_order": {"agree": 1, "disagree": 0}, "mean_difference": 0.295, "mean_absolute_difference_as_percent_of_the_mean_size": 17.3, "mean_absolute_difference_in_changes_between_members_as_percent_of_their_mean_size": 11.4}, "ωB97M-V against r²SCAN+rVV10": {"on_each_member's_sign": {"agree": 2, "disagree": 0}, "on_each_pair's_order": {"agree": 1, "disagree": 0}, "mean_difference": -0.105, "mean_absolute_difference_as_percent_of_the_mean_size": 6.1, "mean_absolute_difference_in_changes_between_members_as_percent_of_their_mean_size": 20.5}, "RPBE against r²SCAN+rVV10": {"on_each_member's_sign": {"agree": 2, "disagree": 0}, "on_each_pair's_order": {"agree": 1, "disagree": 0}, "mean_difference": 1.26, "mean_absolute_difference_as_percent_of_the_mean_size": 73.7, "mean_absolute_difference_in_changes_between_members_as_percent_of_their_mean_size": 0.0}}}]}